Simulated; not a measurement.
{"formula": "Ni5Sn7", "space_group": "I4mm", "property": "plasma frequency and Fermi velocity", "method": {"name": "r²SCAN", "program": "The DFT code and BoltzTraP2 26.3.1", "known_error": "In our tests on 28 metals, its plasma frequencies missed the measured ones by 13% in the median and were mostly too high, most of all in the magnets Fe and FeSn, at 1.7 and 2.6 times the measured."}, "notes": ["BoltzTraP2 interpolated the bands from 726 irreducible k-points. The sums over the Fermi surface are at 300 K, without spin–orbit coupling. The plasma frequency is Drude's, unscreened. All electrons are taken to have one mean free path λ, which isn't calculated. Correlations that make electrons heavier are left out.", "The remaining notes are on the crystal's structure and ground state.", "r²SCAN puts grey tin, the reference for Sn, about 0.1 eV per atom too far below white tin, the metal (against the real difference in Mehl et al., arXiv:2010.07168). So a metal's formation energy can be about 0.1 eV too high for each Sn atom, as our fit to measured intermetallics also finds, with a wide scatter. That changes its energy above the hull only where elemental Sn is a competing phase."], "values": {"plasma_frequency_eV": 3.68, "rms_fermi_velocity_1e5_m_per_s": 5.16, "resistivity_times_mean_free_path_1e-16_ohm_m2": 20.3, "lowest_plasma_frequency_eV": 3.5, "highest_plasma_frequency_eV": 4.02, "resistivity_times_mean_free_path_along_best_axis_1e-16_ohm_m2": 17.5, "resistivity_times_mean_free_path_along_worst_axis_1e-16_ohm_m2": 22.1}, "structure": {"cell": {"a": 8.328, "c": 6.274}, "sites": [["Ni", "2a", 0, 0, 0], ["Ni", "8d", 0.2376, 0, 0.3242], ["Sn", "2a", 0, 0, 0.6017], ["Sn", "4b", 0, 0.5, 0.0919], ["Sn", "8c", 0.215, 0.215, 0.9976]], "relaxed_in": "r²SCAN", "starting_structure": "a calculated one from the Alexandria database"}, "ground_state": {"method": "r²SCAN", "program": "dft", "energy_above_hull_meV_per_atom": 72, "magnetic_order": "none"}, "notes_on_the_results": {"notes": ["The plasma frequency is 3.50 eV in the ab plane and 4.02 along c, with a root mean square of 3.68. On their own k-mesh, these sums have 0.35 states per eV and atom at the Fermi level.", "The resistivity times λ is 22.1 × 10⁻¹⁶ Ω m² in the ab plane and 17.5 along c, with a harmonic mean of 20.3."]}, "run_times": {"this_property": ["r²SCAN single point with band energies (12 atoms, 256 k-points, bands at 42 k-points): 64 s on 4 vCPUs (Intel Xeon).", "r²SCAN single point with band energies, 6 runs (12 atoms, 256 k-points): from 23 s (bands at 320 k-points) to 67 s (bands at 726 k-points) on 16 vCPUs, summing to 3.9 min.", "BoltzTraP2, band interpolation and Boltzmann transport, 4 runs (12 atoms): from 5 s (8 bands, 42 irreducible k-points) to 8 s (8 bands, 726 irreducible k-points) on 4 vCPUs (AMD EPYC), summing to 24 s.", "Together these used 68 vCPU-minutes."]}}